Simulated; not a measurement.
{"formula": "Rb2MnSe2", "space_group": "Ibam", "property": "dielectric response", "method": {"name": "r²SCAN+rVV10 finite displacements for the vibrations and the Born charges, by forces and Berry phases, and HSE06 perturbation theory for the electronic permittivity, at 0 K, in its magnetic order", "program": "dft", "known_error": "In our tests of this method on magnetic insulators in which HSE06 gave a value, most of them with a U, the electronic permittivity was typically 5% from the measured one (12 crystals, whose mean errors reached 10%), and the static one typically 7% (15, many measured at room temperature, whose mean errors reached 21%)."}, "notes": ["The indices and the reflectance, at normal incidence, hold well below the gap and above the vibrations, and the polarisability is by Clausius and Mossotti's relation. A single permittivity is a mean over directions, and the single index and the reflectance follow from the mean electronic permittivity. The principal indices are listed lowest first, and the birefringence is their spread.", "Tensors have x along a and y in the plane of a and b, and a Born tensor is that of the atom at its site's listed position, with a row for each direction of the field.", "The listed frequencies are harmonic, at Γ and transverse, with each degenerate set given once. Stability away from Γ wasn't calculated.", "The remaining notes are on the crystal's structure and ground state.", "Without a U, the gap in r²SCAN+rVV10 of a compound with moments on an open d shell can be several times too narrow.", "r²SCAN+rVV10 can choose the wrong magnetic order, or give one to a crystal that really has none."], "caution": "Some of these results are doubtful; see the notes after them.", "structure": {"cell": {"a": 7.274, "b": 13.673, "c": 6.466}, "sites": [["Rb", "8j", 0.1624, 0.3532, 0], ["Mn", "4a", 0, 0, 0.25], ["Se", "8j", 0.1888, 0.1023, 0]], "relaxed_in": "r²SCAN+rVV10", "starting_structure": "a measured one from the Crystallography Open Database"}, "values": {"static_permittivity": 6.8, "electronic_permittivity": 3.79, "ionic_permittivity": 3.0, "refractive_index": 1.95, "principal_refractive_indices": [1.892, 1.9, 2.047], "birefringence": 0.155, "reflectance_below_the_gap": 0.103, "electronic_polarisability_Å3_per_formula_unit": 18.5, "static_permittivity_tensor": [[6.95, 0, 0], [0, 6.02, 0], [0, 0, 7.42]], "electronic_permittivity_tensor": [[3.61, 0, 0], [0, 3.58, 0], [0, 0, 4.19]], "born_charges_e": [{"site": "Rb", "mean": 1.15, "tensor": [[1.18, 0.2, 0], [0.08, 1.17, 0], [0, 0, 1.09]]}, {"site": "Mn", "mean": 1.46, "tensor": [[1.1, 0, 0], [0, 1.06, 0], [0, 0, 2.22]]}, {"site": "Se", "mean": -1.88, "tensor": [[-1.73, -0.54, 0], [-0.51, -1.7, 0], [0, 0, -2.2]]}], "infrared_active_frequencies_cm-1": [60, 70, 84, 87, 88, 104, 111, 200, 219, 222], "permittivity_that_each_adds": [0.06, 0.17, 0.79, 0.58, 0.02, 0.48, 0.12, 0.5, 0.14, 0.15], "other_optical_frequencies_cm-1": [58, 64, 66, 66, 78, 79, 80, 81, 97, 99, 101, 123, 154, 178, 184, 186, 231], "highest_polar_longitudinal_frequency_cm-1": 237}, "ground_state": {"method": "r²SCAN+rVV10", "program": "dft", "energy_above_hull_meV_per_atom": 0, "magnetic_order": "antiferromagnetic"}, "notes_on_the_results": {"notes": ["Those differ slightly, which adds to the error of any difference between the runs, and can by itself fail a check.", "Perturbation theory here doesn't take r²SCAN with spin, so the electronic permittivity is HSE06's, on the same structure. The field's k-mesh was a little too coarse. So HSE06's response is corrected by half of the change that PBEsol+U shows from that mesh to a converged one, since HSE06's electronic permittivity changed by about that share in our tests. Uncorrected, the mean electronic permittivity is 3.76.", "Of the 3.00 that the ions add to the mean permittivity, 0.79 comes from the vibration at 84 cm⁻¹ (kinetic energy 60% Se and 40% Rb), 0.58 from that at 87 cm⁻¹ (55% Rb, 31% Se and 14% Mn) and 0.50 from that at 200 cm⁻¹ (72% Mn and 28% Se). The lowest vibration that adds 0.1 or more is at 70 cm⁻¹ (89% Rb), and adds 0.17. The polar vibrations' mean frequency, weighted by what each adds and taken over inverse squares, is 99 cm⁻¹.", "The lowest optical vibration's kinetic energy is 83% Se and 17% Rb, and the highest one's 66% Mn and 33% Se.", "The structure's symmetry forbids piezoelectricity.", "For comparison, the crystal was relaxed again and calculated wholly in PBEsol, with a U of 3.9 eV on Mn, without dispersion forces. Its volume there is 1.4% larger. Its gap on the k-mesh is then 2.20 eV. That gives a mean electronic permittivity of 4.16 and a static one of 8.02, with the lowest vibration at 55 cm⁻¹. That relaxation, and any run in PBEsol with phonons or Berry phases, count in this record's times, but not in its values."]}, "run_times": {"this_property": ["r²SCAN+rVV10 finite-difference Γ-point phonons with their ground state (10 atoms, 48 k-points, spin-polarised): 1.7 min on 16 vCPUs (AMD EPYC).", "r²SCAN+rVV10 single point with Berry-phase polarisation, 11 runs (10 atoms, 5×5×5 k-mesh, spin-polarised): 11 to 52 s each on 16 vCPUs, summing to 4.5 min.", "HSE06 single point (10 atoms, 16 k-points, spin-polarised): 30 s on 16 vCPUs (AMD EPYC).", "HSE06 DFPT permittivity and Born charges with their ground state (10 atoms, 16 k-points, spin-polarised): 16 min on 32 vCPUs (Intel Xeon).", "PBEsol+U single point, 3 runs (10 atoms, spin-polarised): from 15 s (32 k-points) to 55 s (135 k-points) on 4 vCPUs, summing to 1.7 min.", "PBEsol+U single point with band energies, 2 runs (10 atoms, 135 k-points, bands at 61 k-points, spin-polarised): 19 to 22 s each on 16 vCPUs (AMD EPYC).", "PBEsol+U single point with band energies, 2 runs (10 atoms, 135 k-points, bands at 16 k-points, spin-polarised): 39 to 70 s each on 4 vCPUs.", "PBEsol+U DFPT permittivity and Born charges with their ground state (10 atoms, 16 k-points, spin-polarised): 5.7 min on 4 vCPUs (Intel Xeon).", "PBEsol+U DFPT permittivity and Born charges with their ground state (10 atoms, 48 k-points, further k-points of its own for the field's response, spin-polarised): 39 s on 16 vCPUs (AMD EPYC).", "PBEsol+U relaxation (10 atoms, 32 k-points, spin-polarised, 5 steps): 29 s on 4 vCPUs (AMD EPYC).", "PBEsol+U DFPT Γ-point phonons, permittivity and Born charges with their ground state (10 atoms, 48 k-points, further k-points of its own for the field's response, spin-polarised): 71 s on 16 vCPUs (AMD EPYC).", "Together these used 12 vCPU-hours."]}}